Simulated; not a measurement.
{"formula": "InGaAlSb3", "space_group": "Imm2", "property": "point defect", "of": {"defect": "Mg on Al's site"}, "method": {"name": "r²SCAN+rVV10 supercell at one k-point, searched from several starting structures in PBEsol, corrected for its size, and set against HSE06's band edges", "program": "VASP 6.6.1, with our DFT code for the band edges and the permittivity, and pydefect 0.10.1 for the correction", "known_error": "Twenty-four acceptors' levels were 0.26 eV from measured ones on average, and mostly too deep; formation energies were 0.5 eV off for Schottky and Frenkel pairs, nearly all in halides, and a like calculation of neutral oxygen vacancies was 0.8 eV off."}, "notes": ["Charges from +1 to −1 were calculated, in a supercell of 54 atoms whose images lie 13.3 Å apart. There, at one mean-value k-point, away from Γ, VASP relaxed eight defect structures with PBEsol, and then, with r²SCAN+rVV10, the best at each charge that the defect held. A relaxation stops, often at its first step in the second functional, once it is predicted to gain under 4 meV more in the first or 8 meV in the second, and that gain is counted. One that runs out of steps may have up to 50 meV left. The size correction (after Kumagai and Oba) uses a static permittivity of 14.6 to 14.9 by axis.", "Only the nearest neighbours are listed, so longer bonds may be left out.", "The remaining notes are on the crystal's structure and ground state.", "Without spin–orbit coupling, a narrow gap in r²SCAN+rVV10 of a compound of Sb, Te, Hg or Tl can be too wide as well as too narrow.", "With spin–orbit coupling a gap in r²SCAN+rVV10 is usually too narrow, so it needn't be nearer the real one than the gap without."], "structure": {"cell": {"a": 4.417, "b": 4.424, "c": 18.834}, "sites": [["In", "2a", 0, 0, 0], ["Ga", "2a", 0, 0, 0.3305], ["Al", "2a", 0, 0, 0.6705], ["Sb", "2b", 0, 0.5, 0.2509], ["Sb", "2b", 0, 0.5, 0.5911], ["Sb", "2b", 0, 0.5, 0.9095]], "relaxed_in": "r²SCAN+rVV10", "starting_structure": "a calculated one from the Materials Project"}, "values": {"host_band_gap_eV": 0.95, "stable_charges": [0, -1], "transition_levels": [{"charges": "0/-1", "above_valence_band_eV": 0.02, "below_conduction_band_eV": 0.93, "kind": "shallow acceptor"}], "formation_energy_with_fermi_level_at_valence_band_top_eV": {"0": 0.71, "-1": 0.73}, "formation_energy_with_fermi_level_in_mid_gap_eV": 0.26, "growth_for_these_energies": {"favours_the_defect": "most", "chemical_potentials_from_elements_at_0_K_eV": {"Mg": -0.82, "Al": -0.48}, "in_equilibrium_with": ["the phases into which the crystal would decompose, in its place", "elemental Sb", "solid InAlSb₂ from Alexandria", "solid InSb from the Materials Project", "solid Mg₃Sb₂ from the Materials Project"]}}, "ground_state": {"method": "r²SCAN+rVV10", "program": "our DFT code", "energy_above_hull_meV_per_atom": 13, "magnetic_order": "none"}, "notes_on_the_results": {"notes": ["Aligned by the mean electrostatic potential, HSE06's valence-band top lies 0.16 eV below r²SCAN+rVV10's, and its conduction-band bottom 0.17 eV above r²SCAN+rVV10's, whose gap is 0.62 eV with the supercell's settings. These values leave out spin–orbit coupling, which narrows the ground state's gap by 0.20 eV. Unless it is said below, a deep level stays put while those edges move, so its depth changes by that edge's shift.", "The level (0/−1) is shallow: no deeper state of its hole was found by a search that began in PBEsol, and a hydrogen-like model with a calculated band mass of 0.34 free-electron masses binds it by roughly 0.021 eV.", "At a charge of −1, it has 4 Sb at 2.73 Å, where Al had 4 Sb at 2.67 Å.", "These energies put the crystal 13 meV per atom above its competing phases of other formulas, which is within the functional's error, so it is taken as level with them, which narrows the chemical potentials' range or fixes them.", "With the Fermi level less than 0.21 eV below the conduction-band bottom its energy is below zero, so it would form until it had pushed the Fermi level back."]}, "run_times": {"this_property": ["Our DFT code, r²SCAN single point, 2 runs (6 atoms): 11 s (48 k-points) and 31 s (200 k-points) on 4 vCPUs (AMD EPYC).", "Our DFT code, r²SCAN single point with band energies, 2 runs (6 atoms, 147 k-points): 13 s (bands at 4 k-points) and 29 s (bands at 110 k-points) on 4 vCPUs (AMD EPYC).", "Our DFT code, HSE06 single point with band energies (6 atoms, 72 k-points, bands at 2 k-points): 49 s on 16 vCPUs (AMD EPYC).", "Our DFT code, r²SCAN single point with band energies (6 atoms, 147 k-points, bands at 4 k-points): 10 s on 4 vCPUs (AMD EPYC).", "Our DFT code, r²SCAN DFPT Γ-point phonons, permittivity and Born charges with their ground state (6 atoms, 200 k-points, further k-points of its own for the field's response): 73 s on 16 vCPUs (AMD EPYC).", "pydefect, finite-size charge corrections, 7 runs: 2 to 3 s each on 4 vCPUs (AMD EPYC), summing to 16 s.", "Its runs, timed or not, include those on the perfect crystal, and any on an element, but not those behind its hull of competing phases."]}}